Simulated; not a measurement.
{"subject": "Diffusion of one Re adatom on Re(0001)", "series": ["Adatoms on Re(0001), in which the adatom changes", "Re adatoms on metals' close-packed faces, in which the substrate's metal changes", "Metals' own adatoms on metals' close-packed faces, in which the metal changes"], "substrate": "The cell has Re₆₄ and one adatom, in 11.01 × 11.01 Å at 60°, and is 22.2 Å high. It was cut from the hcp crystal (a = 2.752 Å in r²SCAN+rVV10, and r²SCAN+rVV10's c/a of 1.618), with close-packed rows along x, and its lowest 32 atoms are held. The clean slab was relaxed in each semilocal method, also from one random shake, which found nothing lower by over 0.02 eV. No other reconstruction was tried, whatever the real face does.", "method": {"r²SCAN+rVV10": "Plane-wave PAW in the DFT code, with a cutoff of 450 eV (the middle of a smooth one), 3 × 3 k-points centred on Γ, Gaussian smearing of 0.15 eV extrapolated to zero, and a dipole correction. Sites and saddles were run without spin, unless a test of each found a lower magnetic state. Each site and saddle is converged to 0.03 eV/Å on DFT's own forces, and each saddle's DFT curvature along its path is negative or nearly zero, unless a doubt says otherwise. Forces had an SCF tolerance of 1e-6 eV an atom, which is looser than the default. Each energy had the default, and the program's search for lower electronic states.", "PBEsol": "Converged in the same way at its own lattice constant (-0.0%), with a cutoff of 420 eV. Its points began at r²SCAN+rVV10's, and it had no search of its own for other sites or paths.", "RPBE": "Converged in the same way at its own lattice constant (+1.2%), with a cutoff of 420 eV. Its points began at r²SCAN+rVV10's, and it had no search of its own for other sites or paths.", "search": "The learned potential PET-MAD-S v1.6.0, corrected to this case's 13 r²SCAN+rVV10 points, proposed the structures. From 6 unlike places it found 2 sites and traced 2 paths between sites, and 1 exchange with one surface atom, of which DFT followed the lowest if it came within about 0.6 eV of the hops. Every energy here is DFT's, but which sites a saddle joins, and the stability of each point in other directions, rest on that corrected potential.", "left_out": "The energies have no zero-point or thermal part, and no spin–orbit coupling. The cell is neutral, and the surface has no defects but those named."}, "known_errors": ["Against 87 measured barriers on flat faces, mostly of metals, r²SCAN+rVV10's median error is 26% (0.08 eV), more often too high than too low, which misses our mark of 20%. Between cases that share an adatom or a substrate and differ by over 0.1 eV, it has the right order in 169 of 186 pairs, with a mean error of 47% of the mean difference. The measurements have errors too, and those of different laboratories sometimes differ severalfold. On the 67 that all three have, the median errors are 25% in r²SCAN+rVV10, 26% in PBEsol and 19% in RPBE.", "Against 26 measured adsorption energies of metal atoms, nearly all on metals, r²SCAN+rVV10's median error is 26% (0.53 eV; always guessing the measured median gives 15%), and it binds too strongly in 21. That misses our mark of 10%.", "A harder search from other starts, begun on another potential, was made for 24 random cases of this sort. It changed none of 31 barriers by over 0.03 eV, and 2 more had a value in only one of the searches. Rearranged structures are only met by chance, and it met one over 0.1 eV below the usual search's lowest in 1 of those cases. In one its lowest site was 1.6 eV (20%) higher.", "In 15 random cases on flat metals, two more layers with a finer k-mesh and more vacuum changed barriers by a mean of 0.01 eV (2% of their mean size) and at most 0.03 eV, and adsorption energies by a mean of 0.04 eV (1% or less of their mean size) and at most 0.14 eV. In 1 case the larger cell gave no barrier. In one more the two cells' lowest sites were unlike structures, 2.8 eV apart.", "In 11 random cases on flat metals, a wider cell changed barriers by a mean of 0.01 eV (3% of their mean size) and at most 0.07 eV, and adsorption energies by a mean of 0.04 eV (1% of their mean size) and at most 0.11 eV. In one more the two cells' lowest sites were unlike structures, 1.1 eV apart."], "meanings": "An adsorption energy is from the clean slab and the free atom, and is negative where the atom binds. A barrier for hopping is the highest saddle on the lowest route that was found from the adatom's lowest site to a copy of it, less that site's energy. A structure counts as rearranged, and not as a site, if an atom of the slab has left its place, or if the adatom lies over 2 Å below where it would touch the slab from above (by covalent radii).", "energies_eV": {"barrier for hopping, in the easiest direction": {"r²SCAN+rVV10": 0.48, "PBEsol": 0.503, "RPBE": 0.49}, "adsorption energy": {"r²SCAN+rVV10": -6.212, "PBEsol": -6.943, "RPBE": -5.502}}, "agreement_between_methods": ["The barrier for hopping spans 0.023 eV among these 3 methods, or 5% of their mean size.", "The adsorption energy spans 1.441 eV among these 3 methods, or 23% of their mean size.", "They agree on the sign of each energy that more than one of them gives."], "rates_per_second": {"about": "At 25, 100, 250 and 400 °C, for crossing one copy of that saddle from the site that its barrier counts from, by transition-state theory with no tunnelling or recrossing. Every method takes r²SCAN+rVV10's prefactors, which treat the adatom alone, on a held slab, as a quantum harmonic oscillator. The prefactors haven't been checked against measurements, and an error of 0.1 eV in a barrier changes a rate 49-fold at 25 °C and 5.6-fold at 400 °C.", "hopping, in the easiest direction": {"prefactor": "2.5e12, 2.5e12, 2.5e12, 2.4e12 (from vibrations of 3.0, 3.1 and 6.2 THz at the site, and 4.0 and 5.9 THz across the saddle)", "r²SCAN+rVV10": "1.9e4, 8.1e5, 5.8e7, 6.2e8", "PBEsol": "7.7e3, 4.0e5, 3.5e7, 4.2e8", "RPBE": "1.3e4, 5.9e5, 4.7e7, 5.3e8", "fastest_over_slowest": "2.4, 2, 1.7, 1.5"}}, "routes_in_r²SCAN+rVV10": {"barrier for hopping, in the easiest direction": "Routes of this height span the whole plane. On the corrected potential one of them has 2 moves, of 1.6 and 1.6 Å, and advances by (1.4, -2.4) Å."}, "sites_and_saddles_in_r²SCAN+rVV10": {"lowest site": {"place": "an hcp hollow (above an atom of the second layer)", "nearest_neighbours_A": "3 Re at 2.39", "height_over_the_clean_slab's_outermost_atom_A": 1.84, "most_displaced_atom_of_the_slab": "Re, by 0.13 Å", "adatom's_Bader_charge_e": -0.18, "adatom's_Hirshfeld_moment_muB": 0.0, "change_in_the_work_function_eV": -0.54, "atoms_around_the_adatom_A": "Re 0.00 0.00 0.00; Re 0.00 1.66 -1.73; Re 1.44 -0.83 -1.72; Re -1.44 -0.83 -1.72; Re 2.74 1.58 -1.85; Re -2.74 1.58 -1.85; Re 0.00 -3.17 -1.85; Re 0.00 0.00 -3.85"}, "saddle of the hop": {"energy_over_the_lowest_site_eV": 0.48, "place": "a bridge", "nearest_neighbours_A": "2 Re at 2.33, 1 Re at 2.70", "height_over_the_clean_slab's_outermost_atom_A": 1.76, "most_displaced_atom_of_the_slab": "Re, by 0.21 Å", "adatom's_Bader_charge_e": -0.25, "adatom's_Hirshfeld_moment_muB": 0.0, "change_in_the_work_function_eV": -0.54, "adatom's_rough_share_of_the_motion_along_the_path": 0.89, "atoms_around_the_adatom_A": "Re 0.00 0.00 0.00; Re 0.94 1.28 -1.71; Re -0.64 -1.45 -1.71; Re -1.88 1.08 -1.61; Re 2.16 -1.24 -1.69; Re 0.81 -0.47 -3.79; Re -3.35 -1.25 -1.77; Re -0.59 3.53 -1.77; Re 3.60 1.12 -1.77; Re 0.83 -3.68 -1.77"}, "other site 1": {"energy_over_the_lowest_site_eV": 0.375, "place": "an fcc hollow (above no atom of the second layer)", "nearest_neighbours_A": "3 Re at 2.40", "height_over_the_clean_slab's_outermost_atom_A": 1.85, "most_displaced_atom_of_the_slab": "Re, by 0.14 Å", "adatom's_Bader_charge_e": -0.23, "adatom's_Hirshfeld_moment_muB": 0.0, "change_in_the_work_function_eV": -0.58, "atoms_around_the_adatom_A": "Re 0.00 0.00 0.00; Re 1.44 0.83 -1.74; Re 0.00 -1.66 -1.74; Re -1.44 0.83 -1.73; Re 2.76 -1.60 -1.85; Re 0.00 3.19 -1.85; Re -2.77 -1.60 -1.85"}}, "clean_surface": {"work_function_eV": {"r²SCAN+rVV10": 5.11, "PBEsol": 5.07, "RPBE": 4.8}, "top_layer's_d_band_centre_from_the_Fermi_level_eV": {"r²SCAN+rVV10": {"Re": -0.39}}}, "free_atom": {"moment_muB": {"r²SCAN+rVV10": 5.0, "PBEsol": 5.0, "RPBE": 5.0}}, "run_times": ["r²SCAN+rVV10 relaxation of a bulk metal in the DFT code (2 atoms): 15 s on 8 vCPUs (AMD EPYC).", "r²SCAN+rVV10 relaxation of a clean slab (64 atoms): 492 s on 16 vCPUs (AMD EPYC).", "search for sites and paths on the learned potential PET-MAD-S v1.6.0 (65 atoms): 241 s on 8 vCPUs (Intel Xeon).", "r²SCAN+rVV10 single points that steer the search in the DFT code, 2 runs (65 atoms): 138 to 153 s each on 16 vCPUs (AMD EPYC).", "search for sites and paths on the learned potential PET-MAD-S v1.6.0, corrected to the DFT points so far, 6 runs (65 atoms): 49 to 177 s each on 8 vCPUs (AMD EPYC, Intel Xeon).", "r²SCAN+rVV10 points that settle a minimum, and its search for lower states, in the DFT code, 2 runs (65 atoms): 348 to 349 s each on 16 vCPUs (AMD EPYC).", "r²SCAN+rVV10 points that settle a saddle, and its search for lower states, in the DFT code (65 atoms): 375 s on 16 vCPUs (AMD EPYC).", "r²SCAN+rVV10 single point of a clean slab, with the search for lower states, in the DFT code (64 atoms): 367 s on 16 vCPUs (AMD EPYC).", "r²SCAN+rVV10 states of a free atom in the DFT code (1 atoms): 34 s on 8 vCPUs (AMD EPYC).", "r²SCAN+rVV10 single points for the adatom's vibrations in the DFT code, 2 runs (65 atoms): 145 to 172 s each on 16 vCPUs (AMD EPYC).", "PBEsol relaxation of a bulk metal in the DFT code (2 atoms): 9 s on 8 vCPUs (AMD EPYC).", "PBEsol relaxation of a clean slab, 2 runs (64 atoms): 19 to 189 s each on 16 vCPUs (AMD EPYC).", "PBEsol single point of a clean slab, with the search for lower states, in the DFT code (64 atoms): 184 s on 16 vCPUs (AMD EPYC).", "PBEsol states of a free atom in the DFT code (1 atoms): 11 s on 8 vCPUs (AMD EPYC).", "PBEsol points that settle a minimum, and its search for lower states, in the DFT code (65 atoms): 180 s on 16 vCPUs (AMD EPYC).", "PBEsol points that settle a saddle, and its search for lower states, in the DFT code (65 atoms): 195 s on 16 vCPUs (AMD EPYC).", "RPBE relaxation of a bulk metal in the DFT code (2 atoms): 8 s on 8 vCPUs (AMD EPYC).", "RPBE relaxation of a clean slab, 2 runs (64 atoms): 14 to 177 s each on 16 vCPUs (AMD EPYC).", "RPBE single point of a clean slab, with the search for lower states, in the DFT code (64 atoms): 188 s on 16 vCPUs (AMD EPYC).", "RPBE states of a free atom in the DFT code (1 atoms): 10 s on 8 vCPUs (AMD EPYC).", "RPBE points that settle a minimum, and its search for lower states, in the DFT code (65 atoms): 180 s on 16 vCPUs (AMD EPYC).", "RPBE points that settle a saddle, and its search for lower states, in the DFT code (65 atoms): 200 s on 16 vCPUs (AMD EPYC)."]}